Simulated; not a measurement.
{"formula": "YSc2Al2", "space_group": "P4/mbm", "property": "altermagnetism and spin splitting", "method": {"name": "r²SCAN", "program": "dft", "known_error": "Its classing of a given order agreed with a second analysis for all 137 antiferromagnets in our tests, and r²SCAN overstated the largest splitting by 40% in the one metal that we set against photoemission (Yang et al., arXiv:2405.12575)."}, "caution": "The crystal's structure or ground state is in some doubt; see the notes after the results.", "values": {"is_altermagnet": true, "largest_spin_moment_within_a_sphere_μB": 0.32, "wave_type": "g", "mean_splitting_in_the_top_1_eV_of_filled_states_eV": 0.02, "mean_splitting_in_the_bottom_1_eV_of_empty_states_eV": 0.023, "largest_splitting_in_those_filled_states_eV": 0.288, "largest_spin_polarisation_of_a_current_percent": 0, "is_clearly_below_other_sorts_of_order": false, "best_other_order_less_best_altermagnet_meV_per_magnetic_atom": 1.1}, "structure": {"cell": {"a": 8.058, "c": 3.504}, "sites": [["Y", "2a", 0, 0, 0], ["Sc", "4h", 0.1768, 0.6768, 0.5], ["Al", "4g", 0.3816, 0.8816, 0]], "relaxed_in": "r²SCAN", "starting_structure": "a calculated one from the Alexandria database"}, "ground_state": {"method": "r²SCAN", "program": "dft", "energy_above_hull_meV_per_atom": 69, "magnetic_order": "antiferromagnetic", "kind_of_order_is_decided_in_this_method": false}, "notes_on_the_results": {"notes": ["In the calculated order, spins are parallel out to 3.50 Å, and opposed in all of the Y–Y pairs at 5.70 Å and in all at 6.69 Å. The real crystal's pattern can be another.", "It is an altermagnet, of g-wave type. No translation or inversion takes one spin's atoms to the other's, but a twofold rotation does. So the two spins' bands are split, with a sign that changes across four surfaces through Γ. Of the orders that were searched, the best that isn't an altermagnet lies within 4 meV per Y of it, which is too close to rank. An order that alternates from cell to cell is no altermagnet. For each of the 5 distinct ways to double the cell, the one that is most like this order was also run, with no atom moved from this order's own relaxed structure. The lowest of those, which alternates across the (100) planes, lies within 4 meV per Y of it, which is too close to rank. The energy that is given for the best other order counts the lowest of the doubled cells too.", "The splittings leave out spin–orbit coupling, and are between each band and the same band of the other spin at its k-point. A mean splitting is over a mesh of 1,009 k-points that is skewed to keep off the planes where symmetry allows no splitting. The largest splitting found in the top 1 eV of the filled states is 0.29 eV, between −0.18 and +0.11 eV from the Fermi level, at a point near k = (0.32, 0.13, 0.22). Bands are paired in order of energy, which understates a splitting where they cross. By its symmetry, a current is unpolarised in every direction. Here k is in the reciprocal axes of the conventional cell.", "The remaining notes are on the crystal's structure and ground state.", "The magnetic order is undecided, since the lowest states are too close to rank with confidence. DFT often gives a metal weak moments that the real one lacks, so this one's may not be real."]}, "run_times": {"this_property": ["r²SCAN single point with band energies (10 atoms, 400 k-points, bands at 504 k-points, spin-polarised): 39 s on 16 vCPUs (Intel Xeon).", "r²SCAN single point (10 atoms, 192 k-points, spin-polarised): 59 s on 4 vCPUs (Intel Xeon).", "r²SCAN single point, 10 runs (20 atoms, 96 k-points, spin-polarised): 26 s to 3.2 min each on 16 vCPUs (Intel Xeon), summing to 18 min.", "Together these used 5.0 vCPU-hours."]}}